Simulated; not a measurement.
{"formula": "USiAsO", "space_group": "Pmmn", "property": "relaxed structure and formation energy", "method": {"name": "r²SCAN", "program": "dft", "known_error": "On layered and molecular crystals in our tests, it missed measured formation enthalpies by 0.09 eV per atom on average, and without dispersion forces made volumes 4% too large. Its competing phases and elements may have used any of our builds. Put on one zero, their energies agreed within 0.13 meV per atom in nine of ten, but about one magnetic run in fifty ended in another state."}, "notes": ["A learned potential took the relaxation's first steps, and DFT finished it. No distortion of lower symmetry was looked for, except any that an order of spins or orbitals brings, so the crystal may be unstable against one.", "The values with spin–orbit coupling rest on a further run, with no atom moved and the spins started along c. All the others leave it out. With Pa to Cm we haven't tested the coupling's effect on the formation energy against measurement, and it can differ much between functionals and between programs.", "The hull is built from a list of measured and predicted phases of these elements, in the same method. Most of those were relaxed by a learned potential and then loosely by DFT, which in a few left the potential's cell as it was.", "In our tests the cohesive energies of Th to Cm missed by up to 1 eV per atom.", "The states at the Fermi level are averaged over about 0.1 eV.", "Our list of phases has no other structure of this formula, so none was compared.", "A partly filled 5f shell has several states in r²SCAN, and a calculation can end in one that is up to 0.1 eV per atom above the lowest, with another gap and another ranking of the magnetic orders. In our tests, r²SCAN's volumes for metals with moments on uranium ran from 4% too small to 7% too large. An order of the 5f electrons can distort a crystal far more here than it really does: in our tests it strained a cubic one by 3.5%.", "The moments on uranium are the spins alone, without the orbital moment, which opposes the spin and is usually as large or larger. The real moments on uranium, and their order, may be quite different, and in many such metals they vanish.", "Uranium has no stable isotope, so this crystal is radioactive.", "r²SCAN can give a metal moments that are too large, or that the real one lacks, and can choose the wrong order."], "caution": "Some of these results are doubtful; see the notes after them.", "structure": {"origin_choice": 2, "cell": {"a": 3.632, "b": 3.89, "c": 10.363}, "sites": [["U", "2a", 0.25, 0.25, 0.1322], ["Si", "2b", 0.25, 0.75, 0.4433], ["As", "2a", 0.25, 0.25, 0.7266], ["O", "2b", 0.25, 0.75, 0.0008]], "relaxed_in": "r²SCAN", "before_relaxation": {"source": "a calculated one from the Open Quantum Materials Database", "space_group": "P4/nmm", "origin_choice": 2, "cell": {"a": 3.818, "c": 10.049}, "sites": [["U", "2c", 0.25, 0.25, 0.3639], ["Si", "2a", 0.75, 0.25, 0], ["As", "2c", 0.25, 0.25, 0.7777], ["O", "2b", 0.75, 0.25, 0.5]]}}, "values": {"formation_energy_eV_per_atom": -1.434, "energy_above_hull_meV_per_atom": 300, "cohesive_energy_eV_per_atom": 5.39, "band_gap_eV": 0.0, "states_at_fermi_level_per_eV_per_atom": 0.3, "unenhanced_sommerfeld_coefficient_mJ_per_K2_per_mol_of_atoms": 0.7, "density_g_per_cm3": 8.1, "volume_Å3_per_atom": 18.3, "magnetic_order": "antiferromagnetic", "kind_of_order_is_decided_in_this_method": true, "net_moment_μB_per_formula_unit": 0.0, "formation_energy_with_spin_orbit_eV_per_atom": -1.439, "band_gap_with_spin_orbit_eV": 0.0, "states_at_fermi_level_with_spin_orbit_per_eV_per_atom": 0.33, "dimensions_of_bonding": 2, "is_polar": false, "nearest_neighbours_Å": {"U–O": 2.28, "Si–As": 2.53}, "neighbours": {"U": "4 O (2 at 2.28 and 2 at 2.37 Å) and 4 As at 3.04 Å [UO₄As₄ square antiprism]", "Si": "2 As at 2.53 Å (92° apart) and 4 Si at 2.91 Å", "As": "2 Si at 2.53 Å (92° apart) and 4 U at 3.04 Å", "O": "4 U (2 at 2.28 and 2 at 2.37 Å)"}, "shortest_distances_of_other_pairs_Å": {"U–U": 3.63, "U–Si": 3.77}, "lowest_mixture_of_other_formulas": [{"formula": "UAs", "space_group": "R-3m", "share_of_atoms": 0.5, "formation_energy_eV_per_atom": -1.202, "structure_is_from": "the Materials Project"}, {"formula": "SiO2", "space_group": "P3_221", "share_of_atoms": 0.375, "formation_energy_eV_per_atom": -3.021, "structure_is_from": "the Materials Project"}, {"formula": "Si", "share_of_atoms": 0.125}], "energy_above_that_mixture_meV_per_atom": 300}, "notes_on_the_results": {"notes": ["The crystal's relaxation began in space group P4/nmm with 8 atoms in the primitive cell, and didn't keep that symmetry.", "Through its 4 As and 4 O, U shares faces with 4 U, edges with 4 U, and corners with 4 U. That count leaves out Si.", "The strongest bonds, judged by their lengths, form layers, and the shortest contact between those is Si–Si at 2.91 Å.", "The formation energy is relative to α-U, diamond Si, black As (not its usual form) and O₂ molecules.", "Against the structure on which the magnetic orders were first compared, the lowest one's relaxation strains the crystal by up to 4.3% and shifts atoms by up to 0.58 Å.", "Its electrons could fill whole bands, but these overlap the next by at least 0.78 eV. DFT can miss strong correlation in the 5f bands of uranium, so the real states at the Fermi level may be quite different."]}, "run_times": {"relaxation_and_ground_state": ["The learned potential PET-OMat, first guess at the structure, which DFT may not use (8 atoms): 8 s on 4 vCPUs (AMD EPYC).", "r²SCAN single point, 6 runs: from 11 s (8 atoms, 256 k-points, light settings) to 31 s (16 atoms, 128 k-points, spin-polarised, light settings) on 4 vCPUs (Intel Xeon), summing to 2.1 min.", "r²SCAN single point, 7 runs (spin-polarised, light settings): from 11 s to 45 s (both of those: 16 atoms, 128 k-points) on 16 vCPUs, summing to 3.1 min.", "r²SCAN relaxation, 7 runs (spin-polarised): from 69 s (8 atoms, 294 k-points, 8 steps) to 20 min (16 atoms, 144 k-points, 21 steps) on 16 vCPUs, summing to 67 min.", "r²SCAN relaxation (16 atoms, 300 k-points, spin-polarised, 7 steps): 21 min on 32 vCPUs (Intel Xeon).", "r²SCAN relaxation, with its SCF unconverged, 2 runs (16 atoms, spin-polarised): 2.0 min (144 k-points) and 2.9 min (300 k-points) on 16 vCPUs (Intel Xeon).", "r²SCAN single point with band energies (16 atoms, 300 k-points, bands at 231 k-points, spin-polarised): 90 s on 16 vCPUs (Intel Xeon).", "r²SCAN single point with density of states (16 atoms, 72 k-points, 576-point k-mesh for the density of states, spin-polarised): 28 s on 16 vCPUs (AMD EPYC).", "r²SCAN+SOC single point with density of states (16 atoms, 72 k-points, 576-point k-mesh for the density of states): 2.5 min on 16 vCPUs (Intel Xeon).", "Together these used 33 vCPU-hours."]}}